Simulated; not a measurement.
{"formula": "BaSr5O6", "space_group": "C2/m", "property": "band gap", "method": {"name": "HSE06, without phonons or spin–orbit coupling, but for the values that name the coupling", "program": "dft", "known_error": "In our tests on four oxides of alkali or alkaline-earth metals to which it gave over 4 eV, HSE06 was 1.0 to 1.7 eV narrower than the measured band gap."}, "notes": ["Coordinates of k are in the reciprocal axes of the conventional cell.", "In hindsight, the tests on four oxides probably overstate HSE06's error by about a fifth, since for Li₂O and CaO they set its indirect gap against a measured one that is probably direct. With its direct gaps for those two, HSE06 is about 0.8 to 1.35 eV too narrow."], "structure": {"cell": {"a": 6.405, "b": 11.094, "c": 6.397, "beta": 109.49}, "sites": [["Ba", "2a", 0, 0, 0], ["Sr", "2d", 0, 0.5, 0.5], ["Sr", "4g", 0, 0.3335, 0], ["Sr", "4h", 0, 0.1683, 0.5], ["O", "4i", 0.2596, 0, 0.7437], ["O", "8j", 0.2427, 0.3275, 0.7459]], "relaxed_in": "r²SCAN", "starting_structure": "a calculated one from the Alexandria database"}, "values": {"band_gap_eV": 4.44, "gap_type": "direct", "valence_top_at": "zone-boundary point k = (0.5, 0.5, −0.5)", "conduction_bottom_at": "zone-boundary point k = (0.5, 0.5, −0.5)", "least_direct_gap_eV": 4.44, "band_gap_with_spin_orbit_eV": 4.42}, "ground_state": {"method": "r²SCAN", "program": "dft", "energy_above_hull_meV_per_atom": 16, "band_gap_eV": 3.44, "magnetic_order": "none"}, "notes_on_the_results": {"notes": ["The conduction bands are as low at the zone-boundary point k = (0, 1, 0), to within 0.01 eV.", "The gap with spin–orbit coupling is HSE06's, less the 0.02 eV that the coupling takes from the gap in r²SCAN on this structure."]}, "run_times": {"this_property": ["HSE06 single point with band energies (12 atoms, 3×3×3 k-mesh, bands at 3 k-points): 29 s on 16 vCPUs (AMD EPYC).", "r²SCAN+SOC single point with band energies (12 atoms, 36 k-points, with a search for the band edges): 4.2 min on 16 vCPUs (AMD EPYC).", "Together these used 74 vCPU-minutes.", "Of these, the runs added for a study of the band edges with spin–orbit coupling used 67 vCPU-minutes."]}}